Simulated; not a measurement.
{"formula": "YAgAu4Al2", "space_group": "R-3m", "property": "orbital make-up of the electronic states", "method": {"name": "r²SCAN, with Löwdin's projections of the states", "program": "our DFT code", "known_error": "In our tests on 61 crystals, our DFT code and VASP agreed within 0.05 eV on a centre and 1 point on a share nine times in ten, but another choice of orbitals often changes a share by 10 to 60% of itself, and typically moves a centre by 0.1 eV, or by 0.3 for an early metal's d and 0.7 for a metal's p."}, "notes": ["Our DFT code projects the states on free atoms' orbitals, made orthogonal by Löwdin's method, and our own script averages over energy, so counts and shares are approximate.", "A shell's centre is the mean energy of the middle 80% of its filled states, over all its element's atoms, and its marks are the means around their 10% and 90% points. Its count includes its share of the bonds, so a formally empty shell has one too.", "Energies are from the Fermi level, and states are counted down to −12 eV, or −17 for Y 4d and Al 3p. A shell may have gaps between its marks, so its centre is a mean and needn't be a level. Weight in a distant band can pull a mark far out, and the centre too.", "Densities of states are of both spins, and are converged to about 5%, except beside narrow peaks and in dips. Those at the Fermi level are averaged over about 0.1 eV, so beside a steep edge they take in its tail.", "The rest of the states lies in shells that aren't named, such as most elements' outer s, or in no orbital, as between the atoms. Most metals' empty p shells aren't projected on, so their neighbours' counts and shares take in part of that weight.", "The d shell of Y is wide enough to take in part of the neighbours' states, so its weight in the filled states and at the Fermi level can be too high.", "These states are calculated without spin–orbit coupling, which would split Au 5d."], "structure": {"cell": {"a": 4.385, "c": 27.271}, "sites": [["Y", "3a", 0, 0, 0], ["Ag", "3b", 0, 0, 0.5], ["Au", "6c", 0, 0, 0.1212], ["Au", "6c", 0, 0, 0.3945], ["Al", "6c", 0, 0, 0.2403]], "relaxed_in": "r²SCAN", "starting_structure": "a calculated one from the Alexandria database"}, "values": {"filled_shells": {"Y 4d": {"electrons_per_atom": 2.0, "centre_eV": -2.6, "lower_mark_eV": -6.4, "upper_mark_eV": -0.3}, "Ag 4d": {"electrons_per_atom": 9.8, "centre_eV": -4.86, "lower_mark_eV": -6.6, "upper_mark_eV": -3.5}, "Au 5d": {"electrons_per_atom": 9.6, "centre_eV": -5.15, "lower_mark_eV": -6.6, "upper_mark_eV": -3.6}, "Al 3p": {"electrons_per_atom": 2.5, "centre_eV": -3.83, "lower_mark_eV": -7.3, "upper_mark_eV": -0.5}}, "states_at_the_fermi_level_per_eV_per_atom": 0.35, "mean_states_per_eV_per_atom_in_ranges_from_the_fermi_level": {"−1.5 to 0 eV": 0.37, "−0.3 to 0 eV": 0.35, "0 to 0.3 eV": 0.37, "0 to 1.5 eV": 0.34}, "shares_at_the_fermi_level_percent": {"Al 3p": 32, "Y 4d": 23, "Au 5d": 11, "Ag 4d": 2, "the rest": 32}, "states_at_the_fermi_level_per_eV_per_atom_of_its_element": {"Y 4d": 0.63, "Ag 4d": 0.049, "Au 5d": 0.08, "Al 3p": 0.44}}, "ground_state": {"method": "r²SCAN", "program": "our DFT code", "energy_above_hull_meV_per_atom": 95, "magnetic_order": "none"}, "notes_on_the_results": {"notes": ["Within 1.5 eV of the Fermi level the density of states, per eV and atom and averaged over about 0.1 eV, is highest (0.43) at −1.00 eV. Within 1.5 eV of the Fermi level it is lowest (0.23) at the upper end of that range."]}, "run_times": {"this_property": ["Our DFT code, r²SCAN single point with density of states (8 atoms, 10×10×10 k-mesh, 18×18×18 k-mesh for the density of states): 29 s on 16 vCPUs (AMD EPYC)."]}}